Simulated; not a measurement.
{"formula": "Mn6O11F", "space_group": "C2", "property": "electric field gradients and quadrupole couplings", "method": {"name": "r²SCAN+U (U = 1.7 eV on Mn)", "program": "dft", "known_error": "In our tests on 74 crystals, none a known magnet or with a U, 83 quadrupole couplings lay typically 10% from the measured ones, but small ones can be far off, and in four salts with nearly degenerate d orbitals Fe's Mössbauer splittings were mostly 1.6 to 3 times too large."}, "notes": ["The gradients are for atoms at rest. Vzz is the tensor's principal value of largest size. A coupling is the size of eQVzz/h, for the isotope's tabulated quadrupole moment Q (Stone, IAEA, INDC(NDS)-0833, 2021). A site's number counts its element's sites in the structure's order.", "The gradients are those of the magnetic state, whose order, uneven filling of the orbitals or slight distortion can give a site a gradient or an asymmetry that the structure's symmetry forbids. Where it makes a site's atoms differ, the largest is given. An NQR line leaves out the hyperfine field of that order, which would split it.", "The remaining notes are on the crystal's structure and ground state.", "r²SCAN+U can choose the wrong magnetic order, or give one to a crystal that really has none."], "caution": "Some of these results are doubtful; see the notes after them.", "structure": {"cell": {"a": 8.496, "b": 6.347, "c": 6.841, "beta": 111.55}, "sites": [["Mn", "2a", 0, 0, 0], ["Mn", "2b", 0, 0.0193, 0.5], ["Mn", "4c", 0.1666, 0.5241, 0.6667], ["Mn", "4c", 0.1749, 0.5285, 0.1754], ["O", "2a", 0, 0.7114, 0], ["O", "4c", 0.0658, 0.5215, 0.3703], ["O", "4c", 0.1011, 0.0202, 0.2942], ["O", "4c", 0.1646, 0.2168, 0.6643], ["O", "4c", 0.1655, 0.828, 0.6659], ["O", "4c", 0.2301, 0.0192, 0.0346], ["F", "2a", 0, 0.3204, 0]], "relaxed_in": "r²SCAN+U (U = 1.7 eV on Mn)", "starting_structure": "a calculated one from the Materials Project"}, "values": {"sites": {"Mn1": {"Vzz_1e21_V_per_m2": 3.17, "asymmetry": 0.66, "Vzz_axis": "along b (along its bonds to F and O)", "isotope": "55Mn", "quadrupole_coupling_size_MHz": 25.3, "highest_NQR_line_MHz": 7.08}, "Mn2": {"Vzz_1e21_V_per_m2": -0.95, "asymmetry": 0.01, "Vzz_axis": "at 40° to its shortest bond (to O)", "isotope": "55Mn", "quadrupole_coupling_size_MHz": 7.58, "highest_NQR_line_MHz": 2.27}, "Mn3": {"Vzz_1e21_V_per_m2": 1.71, "asymmetry": 0.37, "Vzz_axis": "at 47° to its shortest bond (to O)", "isotope": "55Mn", "quadrupole_coupling_size_MHz": 13.6, "highest_NQR_line_MHz": 3.99}, "Mn4": {"Vzz_1e21_V_per_m2": 4.05, "asymmetry": 0.31, "Vzz_axis": "at 13° to its shortest bond (to O)", "isotope": "55Mn", "quadrupole_coupling_size_MHz": 32.3, "highest_NQR_line_MHz": 9.53}, "O1": {"Vzz_1e21_V_per_m2": -12.8, "asymmetry": 0.41, "isotope": "17O", "quadrupole_coupling_size_MHz": 7.92, "highest_NQR_line_MHz": 2.3}, "O2": {"Vzz_1e21_V_per_m2": -10.8, "asymmetry": 0.31, "isotope": "17O", "quadrupole_coupling_size_MHz": 6.68, "highest_NQR_line_MHz": 1.97}, "O3": {"Vzz_1e21_V_per_m2": -10.8, "asymmetry": 0.29, "isotope": "17O", "quadrupole_coupling_size_MHz": 6.69, "highest_NQR_line_MHz": 1.97}, "O4": {"Vzz_1e21_V_per_m2": -13.3, "asymmetry": 0.33, "isotope": "17O", "quadrupole_coupling_size_MHz": 8.21, "highest_NQR_line_MHz": 2.41}, "O5": {"Vzz_1e21_V_per_m2": -12.6, "asymmetry": 0.36, "isotope": "17O", "quadrupole_coupling_size_MHz": 7.83, "highest_NQR_line_MHz": 2.29}, "O6": {"Vzz_1e21_V_per_m2": -10.5, "asymmetry": 0.3, "isotope": "17O", "quadrupole_coupling_size_MHz": 6.51, "highest_NQR_line_MHz": 1.92}, "F": {"Vzz_1e21_V_per_m2": -11.4, "asymmetry": 0.41}}}, "ground_state": {"method": "r²SCAN+U", "program": "dft", "energy_above_hull_meV_per_atom": 28, "magnetic_order": "antiferromagnetic", "kind_of_order_is_decided_in_this_method": false}, "notes_on_the_results": {"notes": ["At Mn2, a coarser mesh of k-points changes the gradient by 6%.", "By Löwdin's projections, Mn1's d orbitals hold 4.94 electrons, and dxy + dx²−y² − (dxz + dyz)/2 − dz² is −0.05, with z along the axis of Vzz; Mn3's d orbitals hold 4.94 electrons, and dxy + dx²−y² − (dxz + dyz)/2 − dz² is +0.03, with z along the axis of Vzz; Mn4's d orbitals hold 4.95 electrons, and dxy + dx²−y² − (dxz + dyz)/2 − dz² is −0.01, with z along the axis of Vzz. These counts move charge from anions to cations, so they compare only between sites with like neighbours, and to about 0.03 electron. A positive imbalance makes Vzz more positive, but uneven p orbitals, which aren't counted, often outweigh it.", "At O1, O2, O3, O4, O5, O6 and F, a coarser mesh of k-points may change the gradient by up to a quarter, or by 0.04 × 10²¹ V/m² where it is small.", "The remaining notes are on the crystal's structure and ground state.", "The magnetic order is undecided, since the lowest states are too close to rank with confidence.", "The electrons with a U may settle in several states, and this is the lowest that a search found in this cell.", "The crystal comes out as a metal with its U, which suits insulators: a U favours moments, and an order of charges or orbitals that would open a gap can be missed."]}, "run_times": {"this_property": ["r²SCAN+U single point with electric field gradients, 2 runs (36 atoms, spin-polarised): 3.3 min (160 k-points) and 4.2 min (294 k-points) on 16 vCPUs.", "r²SCAN+U single point (36 atoms, 280 k-points, spin-polarised): 5.2 min on 16 vCPUs (AMD EPYC).", "Together these used 3.4 vCPU-hours."]}}